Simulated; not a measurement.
{"series": "The ions of MoOₙH2, in the gas", "what_changes": "the number of O ligands, n", "about": "These values are gathered from the members' own records, and the series may have further members that aren't given here. A pair of members is compared in the methods that have both. The methods disagree on it if two put it in opposite orders, each by more than any stated margin, and it's otherwise too close to tell if one is within that margin. Signs are counted likewise. A percentage is null where the mean size is within the margin. Agreement between methods doesn't show that they're right.", "quantities": [{"quantity": "the vertical ionisation energy, in eV", "methods_and_checks": ["Single points in PySCF, in a triple-zeta basis with diffuse functions (quadruple zeta for CCSD(T)), on ωB97X-D3(BJ) structures, with a shared spin–orbit shift and, unless the value is vertical, zero-point energy. A member may never have been made. The check that follows covers only the members that are marked as within it. On 24 measured vertical ionisation energies of transition metals' compounds (d⁰ and d¹⁰ halides and oxides, metallocenes and two carbonyls), ωB97M-V is off by a mean of 0.22 eV (2.3%), which passes the limit of 5% that was set beforehand, as do its trends."], "members": [{"member": "MoH2", "ωB97M-V": 8.18, "PBE0-D3(BJ)": 8.33, "r²SCAN-D4": 8.42, "B2GP-PLYP-D3(BJ)": 8.24, "CCSD(T)": 8.27}, {"member": "Mo(O)H2", "ωB97M-V": 9.46, "PBE0-D3(BJ)": 9.49, "r²SCAN-D4": 9.39, "B2GP-PLYP-D3(BJ)": 9.45, "CCSD(T)": 9.46}, {"member": "MoO2H2", "note": "In the reference determinant of B2GP-PLYP-D3(BJ), MoO2H2⁺ at the neutral's structure is a mixture of spins (⟨S²⟩ is 0.98, against 0.75 for a pure doublet), which makes B2GP-PLYP-D3(BJ) less sure.", "ωB97M-V": 11.96, "PBE0-D3(BJ)": 11.8, "r²SCAN-D4": 11.78, "B2GP-PLYP-D3(BJ)": 12.52, "CCSD(T)": 12.09}], "agreement": {"margin": 0.05, "all methods": {"on_each_member's_sign": {"agree": 3, "disagree": 0}, "on_each_pair's_order": {"agree": 3, "disagree": 0}}, "PBE0-D3(BJ) against ωB97M-V": {"on_each_member's_sign": {"agree": 3, "disagree": 0}, "on_each_pair's_order": {"agree": 3, "disagree": 0}, "mean_difference": 0.00667, "mean_absolute_difference_as_percent_of_the_mean_size": 1.1, "mean_absolute_difference_in_changes_between_members_as_percent_of_their_mean_size": 8.2}, "r²SCAN-D4 against ωB97M-V": {"on_each_member's_sign": {"agree": 3, "disagree": 0}, "on_each_pair's_order": {"agree": 3, "disagree": 0}, "mean_difference": -0.00333, "mean_absolute_difference_as_percent_of_the_mean_size": 1.7, "mean_absolute_difference_in_changes_between_members_as_percent_of_their_mean_size": 11.1}, "B2GP-PLYP-D3(BJ) against ωB97M-V": {"on_each_member's_sign": {"agree": 3, "disagree": 0}, "on_each_pair's_order": {"agree": 3, "disagree": 0}, "mean_difference": 0.203, "mean_absolute_difference_as_percent_of_the_mean_size": 2.1, "mean_absolute_difference_in_changes_between_members_as_percent_of_their_mean_size": 15.1}, "CCSD(T) against ωB97M-V": {"on_each_member's_sign": {"agree": 3, "disagree": 0}, "on_each_pair's_order": {"agree": 3, "disagree": 0}, "mean_difference": 0.0733, "mean_absolute_difference_as_percent_of_the_mean_size": 0.7, "mean_absolute_difference_in_changes_between_members_as_percent_of_their_mean_size": 3.4}}}, {"quantity": "the adiabatic ionisation energy, in eV", "methods_and_checks": ["Single points in PySCF, in a triple-zeta basis with diffuse functions (quadruple zeta for CCSD(T)), on ωB97X-D3(BJ) structures, with a shared spin–orbit shift and, unless the value is vertical, zero-point energy. A member may never have been made. Each ion has the lowest form that any start reached. Other isomers weren't searched for, and may lie lower. The check that follows covers only the members that are marked as within it. On 23 measured adiabatic ionisation energies of transition metals' compounds (small oxides, carbonyls, Cp compounds and three monofluorides), ωB97M-V is off by a mean of 0.22 eV (2.9%), which passes the limit of 5% that was set beforehand, as do its trends."], "members": [{"member": "MoH2", "note": "MoH2⁺ has 1 new H–H contact at a bonding distance (0.77 Å). So this value isn't comparable with an intact ion's.", "ωB97M-V": 7.0, "PBE0-D3(BJ)": 7.12, "r²SCAN-D4": 7.32, "B2GP-PLYP-D3(BJ)": 6.96, "CCSD(T)": 7.01}, {"member": "Mo(O)H2", "ωB97M-V": 8.33, "PBE0-D3(BJ)": 8.34, "r²SCAN-D4": 8.31, "B2GP-PLYP-D3(BJ)": 8.16, "CCSD(T)": 8.23}, {"member": "MoO2H2", "note": "MoO2H2⁺ has 1 stretched or broken Mo–H bond (2.64 Å) and 1 new O–H contact at a bonding distance (0.97 Å). So this value isn't comparable with an intact ion's."}]}, {"quantity": "the adiabatic electron affinity, in eV", "methods_and_checks": ["Single points in PySCF, in a triple-zeta basis with diffuse functions (quadruple zeta for CCSD(T)), on ωB97X-D3(BJ) structures, with a shared spin–orbit shift and, unless the value is vertical, zero-point energy. A member may never have been made. Each ion has the lowest form that any start reached. Other isomers weren't searched for, and may lie lower. The check that follows covers only the members that are marked as within it. On 36 measured adiabatic electron affinities of transition metals' compounds (mostly oxides and carbonyls, with only two halides), ωB97M-V is off by a mean of 0.20 eV (9.8%), which passes the limit of 12% that was set beforehand, as do its trends."], "members": [{"member": "MoH2", "ωB97M-V": 1.02, "PBE0-D3(BJ)": 0.99, "r²SCAN-D4": 0.97, "B2GP-PLYP-D3(BJ)": 0.93, "CCSD(T)": 1.07}, {"member": "Mo(O)H2", "note": "The methods disagree on the spin of Mo(O)H2⁻: the quartet is lower in PBE0-D3(BJ) and r²SCAN-D4, by up to 0.15 eV. The relaxed Mo(O)H2⁻ is taken as the doublet in every method. In the reference determinant of CCSD(T), Mo(O)H2⁻ is a mixture of spins (⟨S²⟩ is 1.12, against 0.75 for a pure doublet), which makes CCSD(T) less sure.", "ωB97M-V": 1.41, "PBE0-D3(BJ)": 1.26, "r²SCAN-D4": 1.31, "B2GP-PLYP-D3(BJ)": 1.31, "CCSD(T)": 1.37}, {"member": "MoO2H2", "ωB97M-V": 2.45, "PBE0-D3(BJ)": 2.34, "r²SCAN-D4": 2.24, "B2GP-PLYP-D3(BJ)": 2.12, "CCSD(T)": 2.28}], "agreement": {"margin": 0.05, "all methods": {"on_each_member's_sign": {"agree": 3, "disagree": 0}, "on_each_pair's_order": {"agree": 3, "disagree": 0}}, "PBE0-D3(BJ) against ωB97M-V": {"on_each_member's_sign": {"agree": 3, "disagree": 0}, "on_each_pair's_order": {"agree": 3, "disagree": 0}, "mean_difference": -0.0967, "mean_absolute_difference_as_percent_of_the_mean_size": 5.9, "mean_absolute_difference_in_changes_between_members_as_percent_of_their_mean_size": 8.4}, "r²SCAN-D4 against ωB97M-V": {"on_each_member's_sign": {"agree": 3, "disagree": 0}, "on_each_pair's_order": {"agree": 3, "disagree": 0}, "mean_difference": -0.12, "mean_absolute_difference_as_percent_of_the_mean_size": 7.4, "mean_absolute_difference_in_changes_between_members_as_percent_of_their_mean_size": 11.2}, "B2GP-PLYP-D3(BJ) against ωB97M-V": {"on_each_member's_sign": {"agree": 3, "disagree": 0}, "on_each_pair's_order": {"agree": 3, "disagree": 0}, "mean_difference": -0.173, "mean_absolute_difference_as_percent_of_the_mean_size": 10.7, "mean_absolute_difference_in_changes_between_members_as_percent_of_their_mean_size": 16.8}, "CCSD(T) against ωB97M-V": {"on_each_member's_sign": {"agree": 3, "disagree": 0}, "on_each_pair's_order": {"agree": 3, "disagree": 0}, "mean_difference": -0.0533, "mean_absolute_difference_as_percent_of_the_mean_size": 5.3, "mean_absolute_difference_in_changes_between_members_as_percent_of_their_mean_size": 15.4}}}, {"quantity": "the peak of the total cross section for ionisation by electrons, in Å²", "methods_and_checks": ["The binary-encounter-Bethe (BEB) model, on PySCF's Hartree–Fock orbitals with its threshold moved to DFT's ionisation energy, or on G₀W₀'s levels from ωB97X-D3(BJ). Both have core potentials beyond Ne. On 1 measured peak cross section of a transition metal's compound, BEB on Hartree–Fock's levels is off by 0.30 Å² (2.0%), but that is too few to judge."], "members": [{"member": "MoH2", "BEB on Hartree–Fock's levels": 6.77, "BEB on G₀W₀'s levels": 7.75}, {"member": "Mo(O)H2", "BEB on Hartree–Fock's levels": 6.59, "BEB on G₀W₀'s levels": 7.57}, {"member": "MoO2H2", "BEB on Hartree–Fock's levels": 7.15, "BEB on G₀W₀'s levels": 8.23}], "agreement": {"BEB on G₀W₀'s levels against BEB on Hartree–Fock's levels": {"on_each_member's_sign": {"agree": 3, "disagree": 0}, "on_each_pair's_order": {"agree": 3, "disagree": 0}, "mean_difference": 1.01, "mean_absolute_difference_as_percent_of_the_mean_size": 14.8, "mean_absolute_difference_in_changes_between_members_as_percent_of_their_mean_size": 17.9}}}, {"quantity": "the mean static electronic polarisability, in Å³", "methods_and_checks": ["ωB97M-V without its VV10 term, in PySCF, with all electrons in x2c-TZVPPall and diffuse functions. The polarisability is the electronic part alone, from the dipole in small static fields. The check that follows covers only the members that are marked as within it. On 16 measured polarisabilities (of hydrides, halides, three metallocenes and OsO4), ωB97M-V is off by a mean of 0.31 Å³ (3.6%), which passes the limit of 6% that was set beforehand, as do its trends."], "members": [{"member": "MoH2", "ωB97M-V": 8.4}, {"member": "Mo(O)H2", "ωB97M-V": 7.28}, {"member": "MoO2H2", "ωB97M-V": 6.91}]}]}